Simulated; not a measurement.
{"material": "AuTlSb", "space_group": "Pna2_1 (33)", "method": "Plane-wave PAW DFT in our DFT code, on a perfect, fully ordered crystal, which may really be disordered, or stable only at another pressure or temperature. The main method, r²SCAN, relaxed it at 0 K within its space group, and searched its primitive cell for a lower electronic or magnetic state. Its Fermi surface is in r²SCAN, PBEsol, LAK (the meta-GGA of Lebeda, Aschebrock and Kümmel), HSE06 and r²SCAN with spin–orbit coupling, all from that structure and any moments, with no further search. Spin–orbit coupling is left out unless it's named. The interpolated bands were cut into sheets at a row of energies, for a thermal mean at 295 K, and Chambers's formula was summed over the electrons' semiclassical orbits on them, without magnetic breakdown. Except in any section on phonons, the scattering isn't calculated. Every state is assumed to have either the same mean free path λ or the same relaxation time, whose size then cancels from the weak-field Hall coefficient. In r²SCAN with spin–orbit coupling the sheets are the program's coarser ones, since the run with the usual ones failed. The Hall tensors for assumed scattering in r²SCAN with spin–orbit coupling, at 295 K, and any bands' parts of them, come instead from further runs, in which our own code summed the weak-field limit of Chambers's formula over the sheets' triangles, with no orbits. Those sheets were cut at the usual accuracy.", "definitions": "The Hall tensor R is that of E = (R B) × J, and is negative for electrons. Its mean is a third of its trace. The Hall density is 1/|eR|, from that mean, and counts the carriers only for a single round pocket. ρλ is the resistivity times an equal path, and its mean is that of the mean conductivity. The Hall mobility is the size of the mean R over the mean resistivity, so in an anisotropic metal it mixes directions. It's left out where the anisotropy is extreme, or puts it above the mobility for every choice of axes. The ballistic conductance is per area of the named plane. x lies along a, y in the plane of a and b, and z at right angles to both.", "tests": "Our tests, as shares of a Hall tensor's largest component (or of 0.5e-10 m³/C, if that is more), for assumed scattering: in the main method, finer meshes and sheets moved about 4,000 metals' tensors at 0 K by a median 0.3%, about one in 100 by over 10%, and the worst by 56%. Our own sum over the triangles stands in for the orbits where the usual sheets failed, where ρλ differs over tenfold between directions, or where the tensors at 0 and 295 K lie very far apart. In PBEsol, VASP with BoltzTraP2 repeated 131 cells of up to 8 atoms within a median 2.5% for equal paths and 5% for equal times, though a tenth were over about 20% off, and the worst 73%. The finer settings moved the mean transverse magnetoresistance at 100 T nm by a median 0.3% of itself and up to 20%, where it's over 0.001%. HSE06's k-mesh is twice as coarse as the others', and neither it nor the phonons' meshes were tested.", "lab_check": "Our Hall coefficients missed their lab check, which was fixed beforehand for equal paths. In 15 nonmagnetic compounds at room temperature, two of them silicides and none an aluminide, the main method's differed from the measured ones by a median 59%, with one sign wrong, and 5 of 14 elements' signs were wrong too. For equal times the compounds' differed by 57%, with no sign wrong. With the phonons' own scattering they differed by 39%, with no sign wrong, in the 14 that gave a value. Most of the measurements are of films or were read off figures, and three doubtful ones were left out. Other studies of three of our worst misses, which we looked for only afterwards, differ from those used by up to tenfold and lie nearer to ours, so these figures may overstate our errors up to twofold.", "doubts": ["Dispersion may matter to its structure, and was left out, so any weakly bound layers or chains may lie too far apart.", "Some of these results are doubtful; see the notes after them."], "with_the_phonons'_scattering": "Its phonons weren't calculated, so its stability is unchecked too.", "Hall_coefficient_at_295_K_for_assumed_scattering_1e-10_m3_C": {"r²SCAN": {"equal_mean_free_paths": {"field along a": 26.4, "field along b": 20.6, "field along c": 11.1, "mean": 19.4}, "equal_relaxation_times": {"field along a": 29.1, "field along b": 22.6, "field along c": 21.9, "mean": 24.5}}, "PBEsol": {"equal_mean_free_paths": {"field along a": 19.3, "field along b": 18.4, "field along c": 11.8, "mean": 16.5}, "equal_relaxation_times": {"field along a": 23.0, "field along b": 23.2, "field along c": 18.6, "mean": 21.6}}, "LAK": {"equal_mean_free_paths": {"field along a": 32.9, "field along b": 22.9, "field along c": 18.2, "mean": 24.7}, "equal_relaxation_times": {"field along a": 30.3, "field along b": 19.4, "field along c": 25.6, "mean": 25.1}}, "HSE06": {"equal_mean_free_paths": {"field along a": 26.8, "field along b": 19.1, "field along c": 11.8, "mean": 19.2}, "equal_relaxation_times": {"field along a": 31.9, "field along b": 23.4, "field along c": 23.7, "mean": 26.3}}, "r²SCAN with spin–orbit coupling": {"equal_mean_free_paths": {"field along a": 28.1, "field along b": 12.8, "field along c": 19.9, "mean": 20.2}, "equal_relaxation_times": {"field along a": 31.9, "field along b": 21.9, "field along c": 30.2, "mean": 28.0}}}, "its_mean_for_equal_paths": {"sign": "All 5 methods with a value have it positive, though they share that assumption.", "range_across_methods_1e-10_m3_C": 8.2, "as_percent_of_their_mean_size": 41.0}, "from_that_mean": {"r²SCAN": {"sign": "as of holes", "Hall_density_1e22_per_cm3": 0.322, "Hall_density_per_atom": 0.0864, "Hall_mobility_for_each_nm_of_path_cm2_V_s": 2.9}, "PBEsol": {"sign": "as of holes", "Hall_density_1e22_per_cm3": 0.378, "Hall_density_per_atom": 0.101, "Hall_mobility_for_each_nm_of_path_cm2_V_s": 2.95}, "LAK": {"sign": "as of holes", "Hall_density_1e22_per_cm3": 0.253, "Hall_density_per_atom": 0.0679, "Hall_mobility_for_each_nm_of_path_cm2_V_s": 3.26}, "HSE06": {"sign": "as of holes", "Hall_density_1e22_per_cm3": 0.324, "Hall_density_per_atom": 0.0869, "Hall_mobility_for_each_nm_of_path_cm2_V_s": 2.85}, "r²SCAN with spin–orbit coupling": {"sign": "as of holes", "Hall_density_1e22_per_cm3": 0.308, "Hall_density_per_atom": 0.0826, "Hall_mobility_for_each_nm_of_path_cm2_V_s": 2.83}}, "by_band_in_r²SCAN_for_equal_paths": {"about": "The bands near the Fermi level, upwards in energy, but for those with next to no part. Two that a screw axis sticks together on a face of the zone count as one.", "bands": [{"percent_of_the_conductivity": 11.0, "part_of_the_mean_Hall_coefficient_1e-10_m3_C": 12.0}, {"percent_of_the_conductivity": 41.9, "part_of_the_mean_Hall_coefficient_1e-10_m3_C": 36.9}, {"percent_of_the_conductivity": 47.1, "part_of_the_mean_Hall_coefficient_1e-10_m3_C": -29.5}, {"percent_of_the_conductivity": 0.0, "part_of_the_mean_Hall_coefficient_1e-10_m3_C": -0.005}]}, "magnetoresistance": {"about": "The rise of the resistivity in a field, in % and to no finer than 0.001, for equal paths. It depends only on the field times the path. A mean is over fields and currents along x, y and z. These values have no lab check.", "transverse_mean": {"r²SCAN": {"100 T nm": 4.2, "1000 T nm": 130.0}, "PBEsol": {"100 T nm": 4.4, "1000 T nm": 120.0}, "LAK": {"100 T nm": 4.3, "1000 T nm": 140.0}, "HSE06": {"100 T nm": 4.3, "1000 T nm": 130.0}, "r²SCAN with spin–orbit coupling": {"100 T nm": 4.0, "1000 T nm": 110.0}}, "longitudinal_mean": {"r²SCAN": {"100 T nm": 1.4, "1000 T nm": 13.0}, "PBEsol": {"100 T nm": 1.4, "1000 T nm": 13.0}, "LAK": {"100 T nm": 1.4, "1000 T nm": 15.0}, "HSE06": {"100 T nm": 1.5, "1000 T nm": 13.0}, "r²SCAN with spin–orbit coupling": {"100 T nm": 1.1, "1000 T nm": 9.6}}, "in_r²SCAN_at_100_T_nm": {"field along x": {"current along x": 2.0, "current along y": 5.0, "current along z": 5.9}, "field along y": {"current along x": 2.1, "current along y": 0.49, "current along z": 1.9}, "field along z": {"current along x": 5.3, "current along y": 4.7, "current along z": 1.6}}}, "Fermi_surface": {"r²SCAN": {"rho_lambda_1e-16_ohm_m2": {"along a": 96.6, "along b": 45.7, "along c": 79.0, "mean": 66.8}, "mean_speed_1e5_m_s": 5.33, "ballistic_conductance_1e15_S_m2": {"(001)": 0.0937, "(100)": 0.0831, "(010)": 0.14, "(110)": 0.0993, "(101)": 0.0959, "(011)": 0.109, "(111)": 0.103}}, "PBEsol": {"rho_lambda_1e-16_ohm_m2": {"along a": 82.7, "along b": 37.2, "along c": 68.4, "mean": 56.0}, "mean_speed_1e5_m_s": 5.06, "ballistic_conductance_1e15_S_m2": {"(001)": 0.11, "(100)": 0.0973, "(010)": 0.17, "(110)": 0.118, "(101)": 0.113, "(011)": 0.128, "(111)": 0.122}}, "LAK": {"rho_lambda_1e-16_ohm_m2": {"along a": 108.0, "along b": 51.9, "along c": 89.3, "mean": 75.5}, "mean_speed_1e5_m_s": 5.17, "ballistic_conductance_1e15_S_m2": {"(001)": 0.0837, "(100)": 0.0747, "(010)": 0.124, "(110)": 0.0882, "(101)": 0.085, "(011)": 0.096, "(111)": 0.0909}}, "HSE06": {"rho_lambda_1e-16_ohm_m2": {"along a": 97.1, "along b": 47.2, "along c": 77.7, "mean": 67.6}, "mean_speed_1e5_m_s": 5.9, "ballistic_conductance_1e15_S_m2": {"(001)": 0.0947, "(100)": 0.0824, "(010)": 0.136, "(110)": 0.098, "(101)": 0.0957, "(011)": 0.108, "(111)": 0.102}}, "r²SCAN with spin–orbit coupling": {"rho_lambda_1e-16_ohm_m2": {"along a": 94.7, "along b": 51.5, "along c": 83.2, "mean": 71.5}, "mean_speed_1e5_m_s": 4.81, "ballistic_conductance_1e15_S_m2": {"(001)": 0.0871, "(100)": 0.0807, "(010)": 0.124, "(110)": 0.0949, "(101)": 0.0921, "(011)": 0.101, "(111)": 0.0986}}}, "at_0_K": {"Hall_coefficient_1e-10_m3_C": {"r²SCAN": {"equal_mean_free_paths": {"field along a": 25.6, "field along b": 20.4, "field along c": 1.77, "mean": 15.9}, "equal_relaxation_times": {"field along a": 30.3, "field along b": 23.7, "field along c": 19.3, "mean": 24.5}}, "PBEsol": {"equal_mean_free_paths": {"field along a": 12.6, "field along b": 18.3, "field along c": 0.005, "mean": 10.3}, "equal_relaxation_times": {"field along a": 22.3, "field along b": 24.6, "field along c": 16.0, "mean": 21.0}}, "LAK": {"equal_mean_free_paths": {"field along a": 34.0, "field along b": 22.5, "field along c": 11.1, "mean": 22.5}, "equal_relaxation_times": {"field along a": 32.1, "field along b": 21.0, "field along c": 23.3, "mean": 25.5}}, "HSE06": {"equal_mean_free_paths": {"field along a": 25.5, "field along b": 18.2, "field along c": 3.94, "mean": 15.9}, "equal_relaxation_times": {"field along a": 32.5, "field along b": 24.1, "field along c": 21.4, "mean": 26.0}}, "r²SCAN with spin–orbit coupling": {"equal_mean_free_paths": {"field along a": 27.0, "field along b": 3.32, "field along c": 9.95, "mean": 13.4}, "equal_relaxation_times": {"field along a": 31.1, "field along b": 21.9, "field along c": 27.6, "mean": 26.9}}}, "largest_change_of_a_component_with_finer_meshes_and_sheets_in_r²SCAN": {"equal_mean_free_paths": {"1e-10_m3_C": 0.081, "percent_of_the_largest_component": 0.3}, "equal_relaxation_times": {"1e-10_m3_C": 0.07, "percent_of_the_largest_component": 0.2}}}, "copper_calculated_likewise": {"Hall_coefficient_at_295_K_1e-10_m3_C": {"with_the_phonons'_scattering": {"r²SCAN": -0.399, "PBEsol": -0.389, "RPBE": -0.477}, "equal_mean_free_paths": {"r²SCAN": -0.357, "PBEsol": -0.358, "LAK": -0.35, "HSE06": -0.375}, "equal_relaxation_times": {"r²SCAN": -0.452, "PBEsol": -0.453, "LAK": -0.444, "HSE06": -0.472}}, "transverse_magnetoresistance_at_100_T_nm_percent": {"r²SCAN": 0.027, "PBEsol": 0.027, "LAK": 0.027, "HSE06": 0.028}}, "structure_in_r²SCAN": {"conventional_cell": {"lengths_A": [6.645, 14.6377, 6.6147], "angles_deg": [90.0, 90.0, 90.0]}, "primitive_vectors_A": [[6.645, 0.0, 0.0], [0.0, 14.6377, 0.0], [0.0, 0.0, 6.6147]], "fractional_sites": [["Au", 0.0387, 0.1084, 0.9997], ["Au", 0.9613, 0.8916, 0.4997], ["Au", 0.5387, 0.3916, 0.9997], ["Au", 0.4613, 0.6084, 0.4997], ["Au", 0.0387, 0.3583, 0.4767], ["Au", 0.9613, 0.6417, 0.9767], ["Au", 0.5387, 0.1417, 0.4767], ["Au", 0.4613, 0.8583, 0.9767], ["Tl", 0.0778, 0.7049, 0.3867], ["Tl", 0.9222, 0.2951, 0.8867], ["Tl", 0.5778, 0.7951, 0.3867], ["Tl", 0.4222, 0.2049, 0.8867], ["Tl", 0.1251, 0.4669, 0.1133], ["Tl", 0.8749, 0.5331, 0.6133], ["Tl", 0.6251, 0.0331, 0.1133], ["Tl", 0.3749, 0.9669, 0.6133], ["Sb", 0.104, 0.9273, 0.1184], ["Sb", 0.896, 0.0727, 0.6184], ["Sb", 0.604, 0.5727, 0.1184], ["Sb", 0.396, 0.4273, 0.6184], ["Sb", 0.1539, 0.1807, 0.3652], ["Sb", 0.8461, 0.8193, 0.8652], ["Sb", 0.6539, 0.3193, 0.3652], ["Sb", 0.3461, 0.6807, 0.8652]]}, "notes_on_the_results": {"doubts": ["In r²SCAN its bands' parts of the mean Hall coefficient for equal paths nearly cancel, so unequal scattering could change even its sign.", "In r²SCAN its ρλ differs 2.1-fold between directions, so a polycrystal's Hall coefficient can lie far from this mean."]}, "run_times": ["r²SCAN relaxation of the crystal, with a search for lower electronic states, in our DFT code (24 atoms): 729 s on 32 vCPUs (Intel Xeon).", "r²SCAN Fermi sheets at 295 K, with their orbits in a magnetic field, in our DFT code (24 atoms): 491 s on 16 vCPUs (Intel Xeon).", "r²SCAN Fermi sheets at 0 K, with their orbits in a magnetic field, in our DFT code, 2 runs (24 atoms): 117 to 391 s each on 16 vCPUs (AMD EPYC).", "PBEsol Fermi sheets at 295 K, with their orbits in a magnetic field, in our DFT code (24 atoms): 697 s on 16 vCPUs (Intel Xeon).", "PBEsol Fermi sheets at 0 K, with their orbits in a magnetic field, in our DFT code (24 atoms): 181 s on 16 vCPUs (Intel Xeon).", "LAK Fermi sheets at 295 K, with their orbits in a magnetic field, in our DFT code (24 atoms): 642 s on 16 vCPUs (AMD EPYC 9755).", "LAK Fermi sheets at 0 K, with their orbits in a magnetic field, in our DFT code (24 atoms): 225 s on 16 vCPUs (Intel Xeon).", "HSE06 Fermi sheets at 295 K, with their orbits in a magnetic field, in our DFT code (24 atoms): 1,268 s on 16 vCPUs (Intel Xeon).", "HSE06 Fermi sheets at 0 K, with their orbits in a magnetic field, in our DFT code (24 atoms): 854 s on 16 vCPUs (Intel Xeon).", "r²SCAN with spin–orbit coupling Fermi sheets at 295 K, with their orbits in a magnetic field, in our DFT code, in which at least one calculation stopped for want of memory, 2 runs: 234 to 382 s each on 16 vCPUs (AMD EPYC, AMD EPYC 9755).", "r²SCAN with spin–orbit coupling Fermi sheets at 295 K, with their orbits in a magnetic field, in our DFT code (24 atoms): 491 s on 32 vCPUs (Intel Xeon).", "r²SCAN with spin–orbit coupling Fermi sheets at 0 K, with their orbits in a magnetic field, in our DFT code, in which at least one calculation stopped for want of memory: 443 s on 16 vCPUs (Intel Xeon).", "r²SCAN with spin–orbit coupling Fermi sheets at 0 K, with their orbits in a magnetic field, in our DFT code (24 atoms): 789 s on 32 vCPUs (Intel Xeon).", "r²SCAN with spin–orbit coupling Fermi sheets at 295 K, for the sum over their triangles, in our DFT code, in which at least one calculation stopped for want of memory: 333 s on 16 vCPUs (Intel Xeon 6975P-C).", "r²SCAN with spin–orbit coupling Fermi sheets at 295 K, for the sum over their triangles, in our DFT code, in which at least one calculation stopped for want of memory (24 atoms): 418 s on 32 vCPUs (AMD EPYC).", "r²SCAN with spin–orbit coupling Fermi sheets at 295 K, for the sum over their triangles, in our DFT code (24 atoms): 1,543 s on 32 vCPUs (AMD EPYC)."]}